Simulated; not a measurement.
{"series": "added X (1.1 per nm², or 1/8 for each (1×1) cell of the unreconstructed face), on bare NiAl(110)", "what_changes": "the halogen X", "about": "These values are gathered from the members' own records, and the series may have further members that aren't given here. A pair of members is compared in the methods that have both. The methods disagree on it if two put it in opposite orders, each by more than any stated margin, and it's otherwise too close to tell if one is within that margin. Signs are counted likewise. A percentage is null where the mean size is within the margin. Agreement between methods doesn't show that they're right.", "quantities": [{"quantity": "the mean energy of 1/2 X₂(g) → X(surface), in eV", "methods_and_checks": ["r²SCAN+rVV10, on the lowest structures that a search on learned potentials and DFT's relaxations found. A mean or a change counts from the starting surface. RPBE and rev-vdW-DF2 are single points on the r²SCAN+rVV10 structures and lattice, and of those only rev-vdW-DF2 has dispersion. The cell keeps the untreated lattice, so a modified layer can be strained. Energies have no zero-point, thermal or spin–orbit terms, and none is a barrier. Against measurements, r²SCAN+rVV10 overbound atoms on metals by a mean 12% of their bonds (28% for halogens), where RPBE erred by 5%, and its shifts of levels were off by 38%. Both missed our marks."], "members": [{"member": "F", "note": "The added atoms lie on the surface, and break none of its back bonds.", "r²SCAN+rVV10": -3.8, "RPBE": -3.42, "rev-vdW-DF2": -3.68}, {"member": "Cl", "note": "The added atoms lie on the surface, and break none of its back bonds.", "r²SCAN+rVV10": -2.1, "RPBE": -1.4, "rev-vdW-DF2": -1.85}, {"member": "Br", "note": "The added atoms lie on the surface, and break none of its back bonds.", "r²SCAN+rVV10": -1.92, "RPBE": -1.23, "rev-vdW-DF2": -1.68}, {"member": "I", "note": "The added atoms lie on the surface, and break none of its back bonds.", "r²SCAN+rVV10": -1.81, "RPBE": -1.08, "rev-vdW-DF2": -1.57}], "agreement": {"margin": 0.03, "all methods": {"on_each_member's_sign": {"agree": 4, "disagree": 0}, "on_each_pair's_order": {"agree": 6, "disagree": 0}}, "RPBE against r²SCAN+rVV10": {"on_each_member's_sign": {"agree": 4, "disagree": 0}, "on_each_pair's_order": {"agree": 6, "disagree": 0}, "mean_difference": 0.625, "mean_absolute_difference_as_percent_of_the_mean_size": 26.0, "mean_absolute_difference_in_changes_between_members_as_percent_of_their_mean_size": 17.2}, "rev-vdW-DF2 against r²SCAN+rVV10": {"on_each_member's_sign": {"agree": 4, "disagree": 0}, "on_each_pair's_order": {"agree": 6, "disagree": 0}, "mean_difference": 0.212, "mean_absolute_difference_as_percent_of_the_mean_size": 8.8, "mean_absolute_difference_in_changes_between_members_as_percent_of_their_mean_size": 6.3}}}, {"quantity": "the change of the work function, in eV", "methods_and_checks": ["r²SCAN+rVV10, on the lowest structures that a search on learned potentials and DFT's relaxations found. A mean or a change counts from the starting surface. RPBE and rev-vdW-DF2 are single points on the r²SCAN+rVV10 structures and lattice, and of those only rev-vdW-DF2 has dispersion. The cell keeps the untreated lattice, so a modified layer can be strained. Energies have no zero-point, thermal or spin–orbit terms, and none is a barrier. Against measurements, r²SCAN+rVV10 overbound atoms on metals by a mean 12% of their bonds (28% for halogens), where RPBE erred by 5%, and its shifts of levels were off by 38%. Both missed our marks."], "members": [{"member": "F", "r²SCAN+rVV10": 0.48, "RPBE": 0.47, "rev-vdW-DF2": 0.48}, {"member": "Cl", "r²SCAN+rVV10": -0.06, "RPBE": -0.04, "rev-vdW-DF2": -0.03}, {"member": "Br", "r²SCAN+rVV10": -0.13, "RPBE": -0.11, "rev-vdW-DF2": -0.1}, {"member": "I", "r²SCAN+rVV10": -0.27, "RPBE": -0.24, "rev-vdW-DF2": -0.23}], "agreement": {"margin": 0.03, "all methods": {"on_each_member's_sign": {"agree": 3, "disagree": 0, "too_close_to_tell": 1}, "on_each_pair's_order": {"agree": 6, "disagree": 0}}, "RPBE against r²SCAN+rVV10": {"on_each_member's_sign": {"agree": 4, "disagree": 0}, "on_each_pair's_order": {"agree": 6, "disagree": 0}, "mean_difference": 0.015, "mean_absolute_difference_as_percent_of_the_mean_size": 8.5, "mean_absolute_difference_in_changes_between_members_as_percent_of_their_mean_size": 5.2}, "rev-vdW-DF2 against r²SCAN+rVV10": {"on_each_member's_sign": {"agree": 3, "disagree": 0, "too_close_to_tell": 1}, "on_each_pair's_order": {"agree": 6, "disagree": 0}, "mean_difference": 0.025, "mean_absolute_difference_as_percent_of_the_mean_size": 10.6, "mean_absolute_difference_in_changes_between_members_as_percent_of_their_mean_size": 5.2}}}, {"quantity": "the energy to take off Ni(g), in eV", "methods_and_checks": ["r²SCAN+rVV10. Each value is one local removal from the lowest structure that a search found, with ligands from within 5 Å. What stays behind was only relaxed, so a value is an upper bound, and can jump by several eV between members with the atom that was within reach and how well its hole heals. All the methods share those structures, so their agreement doesn't make such a jump a trend in etching. None has been checked against a measurement. RPBE and rev-vdW-DF2 are single points on the r²SCAN+rVV10 structures and lattice, and of those only rev-vdW-DF2 has dispersion. The cell keeps the untreated lattice, so a modified layer can be strained. Energies have no zero-point, thermal or spin–orbit terms, and none is a barrier."], "members": [{"member": "Cl", "note": "Bonds cut: 6 Al–Ni and 1 Ni–Cl.", "r²SCAN+rVV10": 5.46, "RPBE": 4.77, "rev-vdW-DF2": 5.5}, {"member": "Br", "note": "Bonds cut: 6 Al–Ni and 1 Ni–Br.", "r²SCAN+rVV10": 5.49, "RPBE": 4.83, "rev-vdW-DF2": 5.54}, {"member": "I", "note": "Bonds cut: 6 Al–Ni and 1 Ni–I.", "r²SCAN+rVV10": 5.59, "RPBE": 4.93, "rev-vdW-DF2": 5.63}], "agreement": {"margin": 0.03, "all methods": {"on_each_member's_sign": {"agree": 3, "disagree": 0}, "on_each_pair's_order": {"agree": 2, "disagree": 0, "too_close_to_tell": 1}}, "RPBE against r²SCAN+rVV10": {"on_each_member's_sign": {"agree": 3, "disagree": 0}, "on_each_pair's_order": {"agree": 2, "disagree": 0, "too_close_to_tell": 1}, "mean_difference": -0.67, "mean_absolute_difference_as_percent_of_the_mean_size": 12.2, "mean_absolute_difference_in_changes_between_members_as_percent_of_their_mean_size": 23.1}, "rev-vdW-DF2 against r²SCAN+rVV10": {"on_each_member's_sign": {"agree": 3, "disagree": 0}, "on_each_pair's_order": {"agree": 2, "disagree": 0, "too_close_to_tell": 1}, "mean_difference": 0.0433, "mean_absolute_difference_as_percent_of_the_mean_size": 0.8, "mean_absolute_difference_in_changes_between_members_as_percent_of_their_mean_size": 7.7}}}]}